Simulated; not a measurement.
{"formula": "IrSn", "space_group": "P6_3/mmc", "property": "phonon-limited electrical resistivity", "method": {"name": "Harmonic phonons and their coupling to the electrons by linear response in PBEsol, with spin–orbit coupling, and then the Boltzmann equation, whose result our own script scales to the converged plasma energy", "program": "dft", "known_error": "In our tests on 16 heavy metals it gave 0.6 to 1.3 times the measured resistivities, and typically 0.85 times."}, "notes": ["The mesh of phonons stands for a supercell 11 Å wide. The electrons' smearing of 0.4 eV, with which the phonons were calculated, can hide a weak charge-density wave. For the sums over the Fermi surface, the phonons and their coupling were interpolated onto a much denser mesh.", "The resistivity that is given without an axis is the inverse of the conductivity's mean over directions, the mean free path is a mean too, and the plasma energy a root mean square.", "The wire is a square one along the best of three directions at right angles, whose walls scatter every electron diffusely. Wires in other directions may differ: in our two tests on cubic metals, they gave up to 7% more in NiAl, and about twice as much in ReO₃.", "In our tests on 19 superconductors, which were without spin–orbit coupling, λ in PBEsol missed the value inferred from experiment by a factor of 1.4 on average.", "It's in PBEsol since we don't run r²SCAN's linear response with spin–orbit coupling."], "caution": "Some of these results are doubtful; see the notes after them.", "structure": {"cell": {"a": 3.989, "c": 5.634}, "sites": [["Ir", "2a", 0, 0, 0], ["Sn", "2c", "1/3", "2/3", 0.25]], "relaxed_in": "r²SCAN", "starting_structure": "a measured one from the Crystallography Open Database"}, "values": {"resistivity_300K_microohm_cm": 13, "resistivity_by_axis_300K_microohm_cm": {"a": 10, "c": 24}, "resistivity_rise_300K_percent_per_K": 0.34, "resistivity_77K_microohm_cm": 2.7, "resistivity_of_8nm_wire_along_best_of_three_axes_300K_microohm_cm": 21, "current_weighted_mean_free_path_300K_nm": 9.5, "drude_lifetime_300K_fs": 11, "electronic_thermal_conductivity_by_wiedemann_franz_300K_W_per_m_K": 57, "plasma_energy_eV": 5.9, "plasma_energy_by_axis_eV": {"a": 6.4, "c": 4.6}, "root_mean_square_fermi_speed_1e6_m_per_s": 0.76, "states_of_both_spins_at_fermi_level_per_eV_per_atom": 0.44, "electron_phonon_coupling_lambda": 0.38, "transport_electron_phonon_coupling": 0.38, "phonon_energy_below_which_half_of_the_transport_coupling_lies_meV": 9.0, "phonon_energy_below_which_half_of_the_resistivity_at_77K_lies_meV": 8.0}, "ground_state": {"method": "r²SCAN", "program": "dft", "energy_above_hull_meV_per_atom": 0, "magnetic_order": "none"}, "notes_on_the_results": {"notes": ["The values aren't for the structure given, but for the one to which it relaxes again in PBEsol without spin–orbit coupling, where its volume is 1.1% smaller.", "In μΩ cm, the resistivity is 1207 times the transport coupling, λ_tr, over the square of the plasma energy in eV, times 0.98 for how fully 300 K excites the phonons, and times 0.97 for the rest: the current favours the states that scatter least, and the bands change within kT of the Fermi level. The rise with temperature and the value at 77 K are by Ziman's formula, which at 77 K lay 10 to 80% above the full Boltzmann equation in our tests.", "The mean free path isn't scaled to the converged plasma energy, and its convergence with the mesh for the Fermi surface wasn't checked. With an eighth of the points on the mesh for the Fermi surface, the resistivity comes out 2% higher, and the wire's differs by 3%. The full mesh's density of states is within 3% of the converged one. The phonons' own mesh wasn't refined. At q = (0.5, 0, 0) and q = (0.5, 0, 0.5) in the reciprocal axes of the cell that is given, where a distortion would double the primitive cell, the phonons are merely interpolated, so an instability there could be missed."]}, "run_times": {"this_property": ["PBEsol single point (4 atoms, 144 k-points): 3 s on 4 vCPUs (AMD EPYC).", "PBEsol relaxation, 2 runs (4 atoms): 6 s (700 k-points, 5 steps) and 11 s (3,468 k-points, 4 steps) on 4 vCPUs.", "PBEsol+SOC DFPT electron–phonon coupling with its ground state, Boltzmann resistivity and Eliashberg equations (4 atoms, 486 k-points, 18-point q-mesh, 9,216-point fine k- and q-mesh): 26 min on 60 vCPUs (Intel Xeon).", "Together these used 26 vCPU-hours."]}}